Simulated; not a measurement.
{"formula": "Zn2Mn(PO4)2", "space_group": "P2_1/c", "property": "lattice thermal conductivity", "of": {"temperature_K": 600}, "method": {"name": "the phonons' Boltzmann equation with three-phonon, four-phonon and isotope scattering but none by spins, and wave-like tunnelling between branches, on forces from r²SCAN+U", "program": "The DFT code, phono3py 4.13 and FourPhonon 1.3, with our own scripts for the force constants", "known_error": "In our test of r²SCAN near 300 K on 7 crystals with such strongly damped phonons, it was typically a factor of 1.4 from the measured value, and mostly too low. None of those was a metal or a magnet, or held hydrogen."}, "notes": ["The crystal is taken as perfectly ordered, and any mixing of its elements on one kind of site, as in a solid solution, would usually lower the conductivity, and greatly if their masses differ widely.", "The conductivity is a mean over directions, for the perfect lattice as it is at 0 K, whether or not that survives to this temperature.", "The force constants were fitted to the forces in 70 randomly displaced supercells, with Born charges found by perturbation theory with PBEsol+U, on the crystal as relaxed in that, with a U of 3.9 eV on Mn.", "The forces are those of the antiferromagnetic state that was calculated, at 0 K. Heat that the spins carry is left out, and so is their scattering of phonons. That scattering would lower the lattice's part, above all where the spins are disordered. In our test at 300 K, MnF₂, MnO and MnTe, and NiO and Fe₂O₃ with a U, came out at 0.7 to 1.4 times their measured conductivities, but Cr₂O₃ at 3.4 times.", "The strongest bonds set the cubic forces' share, which says little of a loosely held atom.", "The carriers' medians are weighted by the heat that each mode carries, and that of the free path needn't be the product of the other two. These medians follow whichever modes still carry the heat, so more scattering can raise them.", "Branches are counted from the lowest at each wavevector.", "The phonons' mesh has 225 wavevectors, and a listed mode's share of the heat is that of all its equivalent wavevectors together. The modes nearest Γ also stand for the longer waves that the mesh misses, so their shares, and those of the lowest frequencies, depend on the mesh. The four-phonon rates are sampled at random, so the lifetime and share of a mode that is scattered mostly that way can be far off.", "Tunnelling between branches is in the conductivity, and is left out of the shares of the heat and of the medians.", "An element's sites are numbered in the order in which the structure lists them.", "The heat capacity and the diffusivity too are the vibrations' alone.", "Wavevectors q are in the reciprocal axes of the conventional cell.", "The remaining notes are on the crystal's structure and ground state.", "In our tests on oxides of divalent Mn or Ni, the gap in r²SCAN with a U was mostly too narrow, by up to 1.8 eV.", "r²SCAN+U can choose the wrong magnetic order, or give one to a crystal that really has none."], "caution": "Some of these results are doubtful; see the notes after them.", "structure": {"cell": {"a": 5.058, "b": 8.61, "c": 8.758, "beta": 120.45}, "sites": [["Zn", "4e", 0.0442, 0.134, 0.6208], ["Mn", "2a", 0, 0, 0], ["P", "4e", 0.3342, 0.6949, 0.3011], ["O", "4e", 0.1759, 0.6433, 0.7461], ["O", "4e", 0.1804, 0.5835, 0.1396], ["O", "4e", 0.2886, 0.6365, 0.45], ["O", "4e", 0.3231, 0.2038, 0.1392]], "relaxed_in": "r²SCAN+U (U = 1.7 eV on Mn)", "starting_structure": "a guess, made by putting other elements into another crystal's structure, and relaxing or resizing it with learned potentials"}, "values": {"conductivity_W_per_m_K": 1.3, "conductivity_by_axis_W_per_m_K": {"a": 1.4, "b": 1.1, "c": 1.3}, "principal_conductivities_W_per_m_K": [1.1, 1.2, 1.4], "isotopically_pure_conductivity_W_per_m_K": 1.3, "conductivity_in_100_nm_grains_W_per_m_K": 1.2, "conductivity_by_axis_within_one_100_nm_grain_W_per_m_K": {"a": 1.3, "b": 1.1, "c": 1.3}, "frequency_below_which_heat_is_carried_in_100_nm_grains_cm-1": {"50%": 53, "90%": 236}, "percent_of_heat_by_the_lowest_three_branches_in_100_nm_grains": 62, "lattice_thermal_diffusivity_mm2_per_s": 0.44, "isochoric_heat_capacity_MJ_per_m3_K": 2.87, "heat_carriers": {"median_free_path_nm": 4.4, "median_speed_km_per_s": 2.4, "median_lifetime_ps": 1.5, "percent_of_heat_capacity_that_carries_half_the_heat": 0.77}, "frequency_below_which_heat_is_carried_cm-1": {"50%": 52, "90%": 225}, "percent_of_heat_by_frequency_cm-1": {"0 to 100": 74, "100 to 200": 14, "200 to 300": 5, "300 to 400": 1, "400 to 500": 1, "500 to 600": 1, "over 600": 5}, "percent_of_heat_by_branch": {"1": 25, "2": 26, "3": 14, "4": 3, "5": 1, "6": 2, "7 to 78": 28}, "modes_that_carry_the_most_heat": [{"branch": 3, "at": "q = (1/9, 0, −1/5)", "equivalent_wavevectors": 2, "frequency_cm-1": 53, "speed_km_per_s": 5.9, "lifetime_ps": 3.0, "percent_of_heat": 3.4}, {"branch": 3, "at": "q = (0, 0, 1/5)", "equivalent_wavevectors": 2, "frequency_cm-1": 41, "speed_km_per_s": 4.5, "lifetime_ps": 4.8, "percent_of_heat": 3.1}, {"branch": 2, "at": "q = (1/9, 0, −1/5)", "equivalent_wavevectors": 2, "frequency_cm-1": 25, "speed_km_per_s": 3.1, "lifetime_ps": 8.4, "percent_of_heat": 2.6}, {"branch": 2, "at": "q = (1/9, 0, 0)", "equivalent_wavevectors": 2, "frequency_cm-1": 25, "speed_km_per_s": 3.1, "lifetime_ps": 8.5, "percent_of_heat": 2.6}, {"branch": 2, "at": "q = (0, 1/5, 0)", "equivalent_wavevectors": 2, "frequency_cm-1": 26, "speed_km_per_s": 3.3, "lifetime_ps": 7.6, "percent_of_heat": 2.5}, {"branch": 2, "at": "q = (0, 1/5, 1/5)", "equivalent_wavevectors": 4, "frequency_cm-1": 30, "speed_km_per_s": 2.4, "lifetime_ps": 7.2, "percent_of_heat": 2.3}, {"branch": 1, "at": "q = (0, 1/5, 0)", "equivalent_wavevectors": 2, "frequency_cm-1": 20, "speed_km_per_s": 2.5, "lifetime_ps": 12, "percent_of_heat": 2.3}, {"branch": 2, "at": "q = (1/9, 1/5, 0)", "equivalent_wavevectors": 4, "frequency_cm-1": 34, "speed_km_per_s": 2.8, "lifetime_ps": 5.2, "percent_of_heat": 2.2}], "heat_capacity_weighted_anharmonic_linewidth_percent_of_frequency": 7.8, "that_linewidth_without_four_phonon_scattering_percent": 5.0, "cubic_forces_at_classical_thermal_displacements_percent_of_harmonic": 19, "four_phonon_percent_of_heat_carrying_phonons_scattering": 36, "tunnelling_percent_of_conductivity": 48}, "ground_state": {"method": "r²SCAN+U", "program": "dft", "energy_above_hull_meV_per_atom": 0, "magnetic_order": "antiferromagnetic"}, "notes_on_the_results": {"notes": ["The direction of the lowest principal value lies along b.", "The conductivity would be 37% higher without four-phonon scattering, and unchanged in the relaxation-time approximation.", "Our own correction for the longest sound waves, which phono3py's mesh samples poorly, gives 8% of the conductivity.", "The grains' walls are taken to scatter every phonon. The conductivity in grains includes 0.61 W/(m K) of tunnelling, which was calculated again with the walls' scattering added to the modes' widths. The values by axis within one grain include tunnelling.", "Tunnelling isn't calculated again for the mean values without four-phonon scattering and with one isotope of each element, but is held at 0.61 W/(m K).", "By the fitted force constants, the lowest optical mode at Γ is 64 cm⁻¹, with 60% of its kinetic energy on O (32% on O3 and 20% on O4), 16% on Mn, 12% on P and 12% on Zn; and the lowest mode of the waves that double the cell, at q = (1/2, 0, 0), is 34 cm⁻¹, moving the atoms mostly along c, with 44% of its kinetic energy on Zn, 36% on O (15% on O2 and 14% on O3) and 13% on P. Under 40 cm⁻¹ the fit can be off by tens of cm⁻¹, and can hide a weak instability. A mode can be low because its atoms are heavy, so these shares needn't show which atom is held most loosely.", "At 600 K its phonons are strongly damped. Heat then also shifts their frequencies, which is left out, and can change the value by a third or more.", "A separate calculation of its harmonic spectrum, by frozen waves, found no imaginary mode at its own wavevectors."]}, "run_times": {"this_property": ["Drawing of randomly displaced supercells: 3 s on 4 vCPUs (Intel Xeon).", "r²SCAN+U single point, 74 runs (spin-polarised): from 12 s (78 atoms, 4 k-points) to 59 s (130 atoms, 6 k-points) on 16 vCPUs, summing to 29 min.", "PBEsol+U single point, 2 runs (26 atoms, spin-polarised): 9 s (36 k-points) and 22 s (120 k-points) on 16 vCPUs (AMD EPYC).", "PBEsol+U relaxation (26 atoms, 36 k-points, spin-polarised, 6 steps): 12 s on 16 vCPUs (AMD EPYC).", "PBEsol+U single point with band energies, 2 runs (26 atoms, 120 k-points, spin-polarised): 32 s (bands at 59 k-points) and 48 s (bands at 130 k-points) on 16 vCPUs (AMD EPYC).", "PBEsol+U DFPT permittivity and Born charges with their ground state (26 atoms, 36 k-points, further k-points of its own for the field's response, spin-polarised): 83 s on 16 vCPUs (AMD EPYC).", "phono3py and FourPhonon, phonon Boltzmann transport with three-phonon scattering and randomly sampled four-phonon processes, after a fit of force constants to given forces (26 atoms, 225 three-phonon q-points): 7.6 min on 16 vCPUs (Intel Xeon).", "Together these used 11 vCPU-hours."]}}